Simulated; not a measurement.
{"material": "amorphous Hf₀.₇Mg₀.₃O₁.₄₆N₀.₁₆ on GaN", "family": "amorphous insulators on GaN and silicon carbide", "design": {"channel": "GaN", "host": "Hf", "guest": "Mg", "share": 0.3, "nitrogen": 0.1}, "what": "one cell of amorphous Hf₀.₇Mg₀.₃O₁.₄₆N₀.₁₆", "formula": "Hf28Mg12N6O59", "method": "Quenched from the melt with the learned potential PET-MAD, which also gave the vibrations, and relaxed with its cell in r²SCAN (our DFT code). The gap with vibrations is from one snapshot, so its difference from the gap at rest is noisy. A gap is at Γ. It passes over one filled level for every 20 anions, and up to as many empty ones that are spread over fewer than ten atoms. The optical permittivity is from r²SCAN in VASP.", "check_against_measurements": {"summary": "Barriers for holes were compared with 18 photoemission values from three groups, mostly of simple oxides on GaN. A change of insulator within one group's values was 0.63 eV off, against 1.03 eV for predicting no change, but among the metal oxides alone it was hardly better than predicting no change. Barriers for electrons failed the same check (1.6 eV off, no better than no change), and oxynitrides, the interface's own dipole and the other properties are unchecked.", "properties": {"barrier for holes": {"bar": "missed, with an error in a change of 0.63 eV, where 0.5 was allowed and predicting no change gives 1.03", "least_change_taken_as_resolved": "0.65 eV"}}, "failed": {"barrier for electrons": "an error in a change of 1.63 eV, against a bar of 0.50 and 1.60 for predicting no change"}}, "known_limit": "Against 12 measured cases on GaN and SiC, ten of this method's conduction edges were within about 0.8 eV, as often high as low. MgO's was about 3 eV too low, and that of an oxide of Al and Ti 1.5 eV too high. So a change in the barrier for electrons between insulators was no better than predicting none.", "caveats": ["By our own rule, a cell is partly crystallised if its cations' strongest Bragg peak is over half a perfect crystal's. Glassy ones have 0.15 to 0.4 of it, and some lie between.", "The hybrid's gaps of these glasses can miss those of real films by about 2 eV either way. Silica's is 9.9 eV against a measured 8.9 (Afanas'ev and Stesmans, 2000), and MgO's barriers on GaN are 2.3 eV for holes and 0.1 for electrons, against a measured 1.2 and 2.8 (Supardan and colleagues, 2019)."], "quench_ps": 14.4, "partly_crystallised": true, "density_g_cm3": 7.882, "optical_permittivity_zz": 4.032, "gap_ev": {"r2scan": 4.057, "hse06": 4.95, "dielectric_dependent_pbe0": 5.68, "dielectric_dependent_pbe0_with_vibrations": 5.623}, "cations": {"Hf": {"anions_around": 6.357, "median_bond_angstrom": 2.12}, "Mg": {"anions_around": 4.917, "median_bond_angstrom": 2.032}}, "largest_force_left_ev_angstrom": 0.056, "structure_from_learned_potential": {"lattice_angstrom": [[11.004, 0.0, 0.0], [0.0, 11.004, 0.0], [0.0, 0.0, 11.004]], "sites_fractional": [["Hf", 0.4445, 0.3233, 0.9274], ["O", 0.283, 0.9798, 0.772], ["Hf", 0.5252, 0.2633, 0.6618], ["Mg", 0.7291, 0.4511, 0.7145], ["Hf", 0.293, 0.0378, 0.4704], ["Mg", 0.3337, 0.3126, 0.409], ["O", 0.2063, 0.8781, 0.5392], ["Hf", 0.4264, 0.6084, 0.0873], ["Mg", 0.8059, 0.9078, 0.4596], ["O", 0.0927, 0.6066, 0.9411], ["Hf", 0.9545, 0.2769, 0.1073], ["O", 0.9456, 0.1695, 0.2721], ["N", 0.5746, 0.8608, 0.8074], ["O", 0.3706, 0.6102, 0.3128], ["O", 0.9047, 0.0028, 0.1238], ["O", 0.5008, 0.7953, 0.1383], ["O", 0.9129, 0.0441, 0.7236], ["Hf", 0.6713, 0.4053, 0.1959], ["O", 0.0961, 0.061, 0.8636], ["N", 0.855, 0.4236, 0.1712], ["Mg", 0.7592, 0.2662, 0.4573], ["Hf", 0.074, 0.0286, 0.2016], ["O", 0.1938, 0.6625, 0.4562], ["Hf", 0.6805, 0.7012, 0.8694], ["Hf", 0.1402, 0.7855, 0.9932], ["O", 0.1506, 0.0942, 0.3581], ["Mg", 0.8173, 0.6879, 0.5967], ["O", 0.8332, 0.8135, 0.823], ["O", 0.5933, 0.3057, 0.0585], ["O", 0.2288, 0.3806, 0.2837], ["O", 0.4406, 0.8835, 0.5641], ["O", 0.284, 0.7219, 0.0791], ["Mg", 0.1656, 0.5361, 0.3334], ["O", 0.4503, 0.3969, 0.5194], ["Hf", 0.9967, 0.1226, 0.4645], ["O", 0.014, 0.482, 0.433], ["Mg", 0.3441, 0.8812, 0.1544], ["Hf", 0.5162, 0.5284, 0.3947], ["Hf", 0.5745, 0.9364, 0.0041], ["O", 0.578, 0.7126, 0.3991], ["O", 0.2506, 0.2683, 0.9055], ["O", 0.1225, 0.1788, 0.1029], ["Hf", 0.0919, 0.9639, 0.7027], ["Hf", 0.65, 0.7481, 0.2283], ["O", 0.3321, 0.9025, 0.3322], ["Hf", 0.3163, 0.4955, 0.6282], ["O", 0.7104, 0.4751, 0.3782], ["N", 0.0697, 0.4063, 0.0444], ["Hf", 0.8813, 0.5437, 0.3344], ["O", 0.6118, 0.3308, 0.8213], ["O", 0.619, 0.0919, 0.6838], ["O", 0.396, 0.9654, 0.001], ["O", 0.3762, 0.2076, 0.0843], ["Mg", 0.5676, 0.752, 0.6083], ["Hf", 0.7729, 0.0653, 0.2448], ["O", 0.724, 0.8458, 0.5949], ["O", 0.7665, 0.8832, 0.2893], ["N", 0.3358, 0.4585, 0.0167], ["O", 0.7206, 0.0288, 0.9185], ["O", 0.9745, 0.9489, 0.5155], ["Hf", 0.5053, 0.1885, 0.216], ["O", 0.9715, 0.773, 0.0525], ["O", 0.8055, 0.654, 0.1918], ["O", 0.5441, 0.6125, 0.952], ["Hf", 0.3505, 0.7593, 0.4427], ["Hf", 0.0379, 0.4125, 0.6047], ["N", 0.6082, 0.0463, 0.1558], ["O", 0.7048, 0.8052, 0.0368], ["O", 0.1831, 0.949, 0.0757], ["O", 0.4953, 0.3707, 0.2849], ["O", 0.9304, 0.2745, 0.5364], ["Hf", 0.2346, 0.3301, 0.1178], ["O", 0.6739, 0.331, 0.5926], ["Hf", 0.1636, 0.4306, 0.8779], ["Hf", 0.2685, 0.0826, 0.9292], ["O", 0.1415, 0.1037, 0.5866], ["Hf", 0.7468, 0.963, 0.7387], ["N", 0.1529, 0.5412, 0.7177], ["Hf", 0.0583, 0.7864, 0.4653], ["O", 0.8655, 0.2343, 0.9614], ["O", 0.2119, 0.381, 0.5359], ["O", 0.031, 0.6101, 0.2298], ["Hf", 0.9984, 0.6512, 0.78], ["O", 0.8818, 0.7102, 0.4237], ["O", 0.7989, 0.0845, 0.431], ["Mg", 0.971, 0.18, 0.8274], ["O", 0.8476, 0.5884, 0.9056], ["O", 0.3903, 0.1503, 0.3501], ["O", 0.5785, 0.5691, 0.1983], ["O", 0.1071, 0.8094, 0.8198], ["Mg", 0.9194, 0.7886, 0.223], ["O", 0.4302, 0.628, 0.5598], ["O", 0.447, 0.15, 0.8451], ["Hf", 0.9482, 0.5651, 0.065], ["O", 0.053, 0.8703, 0.2979], ["O", 0.3934, 0.3939, 0.755], ["Hf", 0.4583, 0.9893, 0.7174], ["O", 0.9878, 0.7561, 0.6331], ["O", 0.0416, 0.3333, 0.7763], ["O", 0.6908, 0.2384, 0.2824], ["Mg", 0.8535, 0.8991, 0.9842], ["O", 0.6723, 0.6241, 0.6984], ["O", 0.8973, 0.5296, 0.6635], ["Mg", 0.6945, 0.2083, 0.9316], ["O", 0.4014, 0.1332, 0.5915]]}, "structure_after_r2scan": {"lattice_angstrom": [[10.937, 0.054, 0.002], [0.054, 11.032, -0.126], [0.002, -0.126, 11.032]], "sites_fractional": [["Hf", 0.445, 0.3217, 0.927], ["O", 0.2824, 0.981, 0.7734], ["Hf", 0.5282, 0.2638, 0.6605], ["Mg", 0.7327, 0.4522, 0.715], ["Hf", 0.294, 0.039, 0.4723], ["Mg", 0.3328, 0.3152, 0.4069], ["O", 0.2077, 0.8803, 0.5397], ["Hf", 0.4253, 0.6066, 0.0898], ["Mg", 0.8037, 0.9091, 0.4592], ["O", 0.0897, 0.6041, 0.9404], ["Hf", 0.9541, 0.2732, 0.1043], ["O", 0.9462, 0.1705, 0.2741], ["N", 0.5734, 0.8604, 0.8068], ["O", 0.3715, 0.6076, 0.3099], ["O", 0.9043, 0.0093, 0.1202], ["O", 0.5008, 0.7956, 0.1385], ["O", 0.9117, 0.0429, 0.7236], ["Hf", 0.6704, 0.4027, 0.194], ["O", 0.0935, 0.0632, 0.8651], ["N", 0.8555, 0.4209, 0.1719], ["Mg", 0.7623, 0.2685, 0.4543], ["Hf", 0.0731, 0.0295, 0.2034], ["O", 0.1965, 0.6658, 0.4535], ["Hf", 0.6794, 0.6971, 0.8707], ["Hf", 0.1385, 0.7823, 0.9957], ["O", 0.1514, 0.0949, 0.3607], ["Mg", 0.818, 0.6893, 0.595], ["O", 0.836, 0.8082, 0.8216], ["O", 0.5943, 0.3033, 0.057], ["O", 0.227, 0.3817, 0.2823], ["O", 0.4415, 0.886, 0.5649], ["O", 0.2825, 0.7202, 0.0819], ["Mg", 0.1677, 0.5399, 0.3305], ["O", 0.4527, 0.3975, 0.5184], ["Hf", 0.9966, 0.1212, 0.4675], ["O", 0.0159, 0.4861, 0.4327], ["Mg", 0.343, 0.8805, 0.1547], ["Hf", 0.5178, 0.5283, 0.3954], ["Hf", 0.573, 0.9349, 0.005], ["O", 0.573, 0.7156, 0.3967], ["O", 0.2498, 0.2666, 0.9057], ["O", 0.1256, 0.1762, 0.1035], ["Hf", 0.0946, 0.9628, 0.7045], ["Hf", 0.6495, 0.7472, 0.2281], ["O", 0.3331, 0.9019, 0.3328], ["Hf", 0.319, 0.497, 0.6292], ["O", 0.711, 0.4773, 0.379], ["N", 0.0664, 0.4031, 0.0403], ["Hf", 0.8822, 0.5432, 0.3333], ["O", 0.6115, 0.33, 0.8208], ["O", 0.622, 0.092, 0.688], ["O", 0.394, 0.9654, 0.0036], ["O", 0.3757, 0.2089, 0.0847], ["Mg", 0.5663, 0.7545, 0.615], ["Hf", 0.7725, 0.065, 0.2447], ["O", 0.7241, 0.8452, 0.5946], ["O", 0.7657, 0.8833, 0.2872], ["N", 0.3353, 0.4575, 0.0175], ["O", 0.7212, 0.0254, 0.9206], ["O", 0.9736, 0.9485, 0.517], ["Hf", 0.5031, 0.1887, 0.2166], ["O", 0.9695, 0.7728, 0.0546], ["O", 0.8055, 0.6516, 0.1906], ["O", 0.5414, 0.6123, 0.9516], ["Hf", 0.3549, 0.761, 0.4417], ["Hf", 0.0405, 0.4162, 0.6022], ["N", 0.6079, 0.0463, 0.1561], ["O", 0.7042, 0.8036, 0.035], ["O", 0.1799, 0.9466, 0.0759], ["O", 0.4944, 0.372, 0.2842], ["O", 0.9328, 0.2775, 0.5347], ["Hf", 0.2327, 0.332, 0.116], ["O", 0.6773, 0.33, 0.5932], ["Hf", 0.1642, 0.429, 0.8742], ["Hf", 0.2649, 0.083, 0.9341], ["O", 0.1405, 0.1037, 0.5901], ["Hf", 0.7474, 0.9606, 0.741], ["N", 0.1542, 0.5423, 0.7182], ["Hf", 0.0594, 0.7881, 0.4654], ["O", 0.8646, 0.2353, 0.9575], ["O", 0.2148, 0.3827, 0.535], ["O", 0.0307, 0.6089, 0.2277], ["Hf", 0.9958, 0.655, 0.7809], ["O", 0.8818, 0.7124, 0.4212], ["O", 0.7991, 0.0855, 0.431], ["Mg", 0.9712, 0.1831, 0.8222], ["O", 0.842, 0.585, 0.9061], ["O", 0.3909, 0.1507, 0.3515], ["O", 0.5803, 0.5676, 0.1971], ["O", 0.1064, 0.8108, 0.8239], ["Mg", 0.9207, 0.7834, 0.2259], ["O", 0.4309, 0.6295, 0.5603], ["O", 0.4485, 0.1472, 0.8501], ["Hf", 0.9452, 0.5615, 0.0635], ["O", 0.0505, 0.8734, 0.2982], ["O", 0.3911, 0.392, 0.7552], ["Hf", 0.4585, 0.992, 0.7198], ["O", 0.993, 0.7547, 0.632], ["O", 0.0416, 0.3347, 0.7718], ["O", 0.69, 0.2387, 0.2816], ["Mg", 0.8531, 0.8976, 0.9851], ["O", 0.6716, 0.624, 0.6972], ["O", 0.898, 0.533, 0.6631], ["Mg", 0.6938, 0.2051, 0.9276], ["O", 0.4033, 0.1338, 0.5937]]}, "run_times": ["r²SCAN and HSE06 on the channel's crystal in our DFT code (4 atoms): 11 s on 16 vCPUs (Intel Xeon).", "melt, quench and vibrations of the glass with PET-MAD, 6 runs (105 atoms): 1,005 to 2,029 s each on 4 vCPUs (AMD EPYC, Intel Xeon).", "r²SCAN relaxation of the glass in our DFT code, 6 runs (105 atoms): 197 to 789 s each on 16 vCPUs (Intel Xeon).", "levels of the glass in our DFT code, once with HSE06 and twice with dielectric-dependent PBE0, 6 runs (105 atoms): 624 to 1,485 s each on 16 vCPUs (Intel Xeon).", "melt and quench of the insulator on the channel with PET-MAD, 10 runs (289 atoms): 1,126 to 2,081 s each on 16 vCPUs (AMD EPYC).", "r²SCAN relaxation of the stack in our DFT code, 10 runs (379 atoms): 362 to 1,571 s each on 16 vCPUs (Intel Xeon)."]}